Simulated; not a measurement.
{"formula": "ScSbO4", "space_group": "Cmmm", "property": "refractive index and optical absorption", "method": {"name": "r²SCAN by independent particles, moved to HSE06's gap, without excitons, local fields, phonons or spin–orbit coupling", "program": "dft", "known_error": "In our tests on 54 crystals with direct gaps over 1.2 eV, it missed the refractive index measured below the gap by 3% on average, while Abbe numbers were about a quarter too high, and absorption near the edge was often only half the measured."}, "notes": ["If p, d or f levels of Sb form a band edge, spin–orbit coupling mixes them, which can brighten a weak or forbidden transition, though not one that parity forbids, and can shrink the spread between polarisations.", "The onsets share the error of HSE06's gap. In our tests on 31 oxides and halides of Zn, Cd, Ga, In, Ge, Sn or Sb, HSE06's gap was nearly always narrower than the measured one, by 0.55 eV on average.", "The remaining notes are on the crystal's structure and ground state.", "The gap in r²SCAN is typically 20 to 30% too narrow, by our tests."], "values": {"refractive_index_at_long_wavelengths": 1.95, "electronic_permittivity": 3.81, "refractive_index_at_589_nm": 1.99, "refractive_index_at_589_nm_by_polarisation": {"along a": 2.0, "along b": 1.91, "along c": 2.05}, "birefringence_at_long_wavelengths": 0.14, "birefringence_at_589_nm": 0.144, "abbe_number": 38, "onset_of_direct_absorption_at_1_per_μm_eV": 4.2, "onset_above_band_gap_eV": 0.75, "onset_of_direct_absorption_at_10_per_μm_eV": 6.03, "direct_absorption_at_589_nm_per_μm": 0, "efficiency_of_an_ideal_solar_cell_0.5_μm_thick_by_direct_absorption_percent": 0.0}, "structure": {"cell": {"a": 6.598, "b": 6.88, "c": 3.136}, "sites": [["Sc", "2a", 0, 0, 0], ["Sb", "2c", 0.5, 0, 0.5], ["O", "4h", 0.205, 0, 0.5], ["O", "4i", 0, 0.3129, 0]], "relaxed_in": "r²SCAN", "starting_structure": "a calculated one, made by putting other elements into a structure from the Materials Project or the Crystallography Open Database and relaxing it with the learned potential PET-OMat"}, "ground_state": {"method": "r²SCAN", "program": "dft", "energy_above_hull_meV_per_atom": 0, "magnetic_order": "none"}, "notes_on_the_results": {"notes": ["Every transition is moved up by 1.11 eV, which makes the least direct gap 3.46 eV, as in HSE06. That is also its band gap.", "The transition across r²SCAN's least direct gap, at Γ, is forbidden or nearly so: its Kane energy 2|p|²/m is under 0.01 eV. The first transition at that point whose mean Kane energy is 1 eV or more lies 0.66 eV higher.", "Direct absorption that is under 1 per μm, but can still matter in a thick piece, begins at the least direct gap of 3.46 eV.", "Some polarisation reaches 1 per μm at 4.13 eV, and at 4.50 eV all of them do, a spread of 0.37 eV. By axis, it is first reached at 4.34 eV along a, 4.13 eV along b and 4.50 eV along c.", "Up to 10 eV, the mean ε₂, smoothed, has a peak of 5.7 at 7.5 eV."]}, "run_times": {"this_property": ["HSE06 single point with band energies (6 atoms, 128 k-points, bands at 1 k-point): 13 s on 16 vCPUs (Intel Xeon).", "r²SCAN single point with independent-particle optics, 2 runs (6 atoms, 216 k-points): 5 s (1 k-point for the optics, 14 empty bands) and 44 s (22 empty bands) on 4 vCPUs (AMD EPYC).", "Together these used 6.7 vCPU-minutes."]}}